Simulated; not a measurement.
{"formula": "Ca5Ge3O11", "space_group": "P-1", "property": "point defect", "of": {"defect": "interstitial Ge"}, "method": {"name": "DD-RSH-CAM supercell at one k-point, with the atoms held where r²SCAN left them after a search in PBEsol, and corrected for its size", "program": "VASP 6.6.1, with our DFT code for the band gap and the permittivities, and pydefect 0.10.1 for the correction", "known_error": "This sort of defect wasn't checked systematically, but donors' levels deeper than 0.1 eV were 0.4 eV from measured ones on average, and anion vacancies' 0.2 eV."}, "notes": ["Charges from +4 to 0 were calculated, in a supercell of 114 atoms whose images lie 10.9 Å apart. There, at one mean-value k-point, away from Γ, VASP relaxed 19 defect structures with PBEsol, and then, with r²SCAN, the best at each charge that the defect held. A relaxation stops, often at its first step in the second functional, once it is predicted to gain under 4 meV more in the first or 8 meV in the second, and that gain is counted. One that runs out of steps may have up to 50 meV left. The size correction (after Kumagai and Oba) uses a static permittivity of 8.8 to 12.8 by axis.", "Only its likeliest places were calculated, so a lower one may have been missed. Only the nearest neighbours are listed, so longer bonds may be left out.", "In our tests on nine oxides of Zn, Cd or main-group metals, DD-RSH-CAM's gap was always wider than the measured one, by 0.7 eV on average. So this gap may be too wide, and levels may lie nearer one edge or both than is given.", "The remaining notes are on the crystal's structure and ground state.", "The gap in r²SCAN is typically 20 to 30% too narrow, by our tests."], "caution": "Some of these results are doubtful; see the notes after them.", "values": {"host_band_gap_eV": 7.15, "stable_charges": [4, 2, 0], "further_charges_may_be_stable": true, "transition_levels": [{"charges": "+4/+2", "above_valence_band_eV": 3.06, "below_conduction_band_eV": 4.09}, {"charges": "+2/0", "above_valence_band_eV": 4.78, "below_conduction_band_eV": 2.37}]}, "structure": {"cell": {"a": 6.96, "b": 6.981, "c": 11.019, "alpha": 85.45, "beta": 84.47, "gamma": 77.53}, "sites": [["Ca", "2i", 0.0032, 0.0325, 0.2431], ["Ca", "2i", 0.0747, 0.4506, 0.7536], ["Ca", "2i", 0.2887, 0.7009, 0.0044], ["Ca", "2i", 0.318, 0.6743, 0.4931], ["Ca", "2i", 0.4596, 0.0947, 0.7681], ["Ge", "2i", 0.1939, 0.1828, 0.4636], ["Ge", "2i", 0.2059, 0.2142, 0.0159], ["Ge", "2i", 0.4542, 0.4263, 0.2675], ["O", "2i", 0.0107, 0.6859, 0.8946], ["O", "2i", 0.0251, 0.7118, 0.6051], ["O", "2i", 0.1319, 0.1533, 0.8766], ["O", "2i", 0.1645, 0.1579, 0.621], ["O", "2i", 0.248, 0.5779, 0.2117], ["O", "2i", 0.2834, 0.9664, 0.3873], ["O", "2i", 0.2924, 0.9941, 0.1025], ["O", "2i", 0.3658, 0.3414, 0.4237], ["O", "2i", 0.3742, 0.3612, 0.9633], ["O", "2i", 0.3991, 0.7788, 0.7956], ["O", "2i", 0.4085, 0.4274, 0.6696]], "relaxed_in": "r²SCAN", "starting_structure": "a measured one from the Crystallography Open Database"}, "ground_state": {"method": "r²SCAN", "program": "our DFT code", "energy_above_hull_meV_per_atom": 10, "magnetic_order": "none"}, "notes_on_the_results": {"notes": ["VASP then ran DD-RSH-CAM on five of the defect's structures and on the perfect cell, with the atoms held. Those are the states that were stable in r²SCAN or might become so, and the hybrid hasn't tested any other charge. The valence-band top is the perfect cell's highest level, moved by r²SCAN's step from its k-point to the true top, and the gap of 7.1 eV is DD-RSH-CAM's by our DFT code. DD-RSH-CAM's share of exact exchange falls from 100% at short range to 32% at long range, which is the inverse of the crystal's electronic permittivity, and is half way between at 0.3 Å.", "As the Fermi level rises through the gap, the defect's charge goes from +4 to +2, then 0. (+4/+2) lies 3.06 eV above the valence-band top and 4.09 eV below the conduction-band bottom. It takes more than one electron at once (negative U), and there the charge +3 lies 0.53 eV higher. (+2/0) lies 4.78 eV above the valence-band top and 2.37 eV below the conduction-band bottom. It takes more than one electron at once (negative U), and there the charge +1 lies 0.79 eV higher. No negative state was found to be stable in the gap.", "Counting from the valence-band top, the study from r²SCAN's energies, in HSE06's gap of 5.2 eV, has (+4/+2) at 1.71 eV; (+2/0) at 3.14 eV. That puts (+4/+2) 3.48 eV and (+2/0) 2.05 eV below HSE06's conduction-band bottom.", "At a charge of +2, it has 3 O at 1.94 to 2.00 Å, and one Ca atom has moved 1.0 Å away from it. At a charge of 0, it has 2 O at 1.80 to 2.08 Å, and one Ge atom has moved 1.2 Å away from it. At a charge of +4, it has 5 O at 1.80 to 1.93 Å, and 2 O atoms have moved 0.8 to 1.0 Å towards it.", "At a charge of +4, DD-RSH-CAM leaves a force of 1.2 eV/Å, net of any in the perfect cell, on an atom, so that state might gain up to some tenths of an eV by relaxing.", "No run was made at a negative charge, since the search stops where PBEsol shows no level of the defect's own for more electrons, so such a state isn't ruled out."]}, "run_times": {"this_property": ["Our DFT code, r²SCAN DFPT permittivity and Born charges with their ground state (38 atoms, 18 k-points, further k-points of its own for the field's response): 39 s on 16 vCPUs (AMD EPYC).", "Our DFT code, RPA@r²SCAN dielectric matrix at one q-point with its ground state (38 atoms, 2 k-points, 2,167 empty bands, 100 eV screening cutoff): 2.4 min on 16 vCPUs (AMD EPYC).", "Our DFT code, DD-RSH-CAM single point (38 atoms, 12 k-points): 4.5 min on 16 vCPUs (AMD EPYC).", "Our DFT code, DD-RSH-CAM's screened stand-in single point with band energies (38 atoms, 12 k-points, bands at 2 k-points): 5.6 min on 16 vCPUs (AMD EPYC).", "Our DFT code, r²SCAN single point (38 atoms, 18 k-points): 9 s on 16 vCPUs (AMD EPYC).", "Our DFT code, HSE06 single point with band energies (38 atoms, 12 k-points, bands at 2 k-points): 4.3 min on 16 vCPUs (AMD EPYC).", "Our DFT code, r²SCAN single point with band energies (38 atoms, 48 k-points, bands at 4 k-points): 20 s on 16 vCPUs (AMD EPYC).", "Our DFT code, r²SCAN DFPT Γ-point phonons, permittivity and Born charges with their ground state (38 atoms, 18 k-points, further k-points of its own for the field's response): 2.5 min on 16 vCPUs (AMD EPYC).", "pydefect, finite-size charge corrections, 22 runs: 2 to 4 s each on 4 vCPUs, summing to 63 s.", "Its runs, timed or not, include those on the perfect crystal, and the semilocal search for the defect's structures."]}}